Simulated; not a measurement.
{"formula": "Fe14IrGe", "space_group": "Cmmm", "property": "relaxed structure and formation energy", "method": {"name": "r²SCAN", "program": "dft", "known_error": "On magnetic metals in our tests, it missed measured formation enthalpies by 0.08 eV per atom and volumes by 2% on average. Its competing phases and elements may have used any of our builds. Put on one zero, their energies agreed within 0.13 meV per atom in nine of ten, but about one magnetic run in fifty ended in another state."}, "notes": ["A learned potential took the relaxation's first steps, and DFT finished it. No distortion of lower symmetry was looked for, except any that an order of spins or orbitals brings, so the crystal may be unstable against one.", "The values with spin–orbit coupling rest on a further run, with no atom moved and the spins started along c. All the others leave it out.", "The hull is built from a list of measured and predicted phases of these elements, in the same method. Most of those were relaxed by a learned potential and then loosely by DFT, which in a few left the potential's cell as it was.", "In our tests the cohesive energies of 22 transition metals missed by 0.4 eV per atom on average, and a compound carries its elements' errors in proportion.", "The states at the Fermi level are averaged over about 0.1 eV.", "A label such as Fe1 counts that element's sites, in the structure's order.", "The formation energy is relative to ferromagnetic bcc Fe, fcc Ir and diamond Ge.", "Our list of phases has no other structure of this formula, so none was compared.", "r²SCAN puts the magnetic metals Cr, Fe and Co too low in energy beside many of their compounds, so one that has been made can seem unstable, most of all where that element is among its competing phases. In our tests, the formation energies of CoSb, Co₂P, Zr₂Co, HfCo₂, FeGe, FeSi and Cr₃Si lay about 0.1 to 0.2 eV per atom above measured ones, but those of Pt's alloys with Cr or Fe (CrPt₃, FePt, FePt₃ and Fe₃Pt) lay about as far below.", "The magnetic orders were compared without spin–orbit coupling, which is strong on Ir, and can change which is lowest.", "r²SCAN can give a metal moments that are too large, or that the real one lacks, and can choose the wrong order."], "values": {"formation_energy_eV_per_atom": -0.049, "energy_above_hull_meV_per_atom": 27, "cohesive_energy_eV_per_atom": 4.82, "band_gap_eV": 0.0, "states_at_fermi_level_per_eV_per_atom": 0.56, "unenhanced_sommerfeld_coefficient_mJ_per_K2_per_mol_of_atoms": 1.33, "density_g_per_cm3": 8.95, "volume_Å3_per_atom": 12.13, "magnetic_order": "ferromagnetic", "kind_of_order_is_decided_in_this_method": true, "net_moment_μB_per_formula_unit": 38.27, "formation_energy_with_spin_orbit_eV_per_atom": -0.049, "band_gap_with_spin_orbit_eV": 0.0, "states_at_fermi_level_with_spin_orbit_per_eV_per_atom": 0.55, "dimensions_of_bonding": 3, "is_polar": false, "nearest_neighbours_Å": {"Fe–Fe": 2.45, "Fe–Ge": 2.51, "Fe–Ir": 2.51}, "neighbours": {"Fe1, Fe2 and Fe3": "14 Fe (8 at 2.45 to 2.51 and 6 at 2.84 to 2.92 Å)", "Fe4": "10 Fe (4 at 2.50, 2 at 2.92 and 4 at 2.93 Å), 2 Ge at 2.51 Å and 2 Ir at 2.51 Å", "Fe5": "12 Fe (8 at 2.50 to 2.52 and 4 at 2.87 to 2.92 Å), 1 Ge at 2.87 Å and 1 Ir at 2.89 Å", "Fe6": "12 Fe (6 at 2.45 to 2.52 and 6 at 2.84 to 2.93 Å), 1 Ir at 2.55 Å and 1 Ge at 2.56 Å", "Ir": "12 Fe (4 at 2.51, 4 at 2.55 and 4 at 2.89 Å) and 2 Ge at 2.92 Å", "Ge": "12 Fe (4 at 2.51, 4 at 2.56 and 4 at 2.87 Å) and 2 Ir at 2.92 Å"}, "lowest_mixture_of_other_formulas": [{"formula": "Fe9Ge", "space_group": "C2/m", "share_of_atoms": 0.625, "formation_energy_eV_per_atom": -0.05, "structure_is_by_analogy": true}, {"formula": "Fe13Ir3", "space_group": "P4/mmm", "share_of_atoms": 0.25, "formation_energy_eV_per_atom": -0.133, "structure_is_by_analogy": true}, {"formula": "Fe7Ir", "space_group": "Im-3m", "share_of_atoms": 0.125, "formation_energy_eV_per_atom": -0.096, "structure_is_by_analogy": true}], "energy_above_that_mixture_meV_per_atom": 27}, "structure": {"cell": {"a": 5.842, "b": 8.176, "c": 8.13}, "sites": [["Fe", "2a", 0, 0, 0], ["Fe", "2b", 0.5, 0, 0], ["Fe", "4e", 0.25, 0.25, 0], ["Fe", "4f", 0.25, 0.25, 0.5], ["Fe", "8n", 0, 0.248, 0.25], ["Fe", "8o", 0.2505, 0, 0.2422], ["Ir", "2c", 0.5, 0, 0.5], ["Ge", "2d", 0, 0, 0.5]], "relaxed_in": "r²SCAN", "before_relaxation": {"source": "a calculated one from the Alexandria database", "space_group": "Cmmm", "cell": {"a": 5.826, "b": 8.132, "c": 8.101}, "sites": [["Fe", "2a", 0, 0, 0], ["Fe", "2b", 0.5, 0, 0], ["Fe", "4e", 0.25, 0.25, 0], ["Fe", "4f", 0.25, 0.25, 0.5], ["Fe", "8n", 0, 0.2488, 0.2492], ["Fe", "8o", 0.2485, 0, 0.2418], ["Ir", "2c", 0.5, 0, 0.5], ["Ge", "2d", 0, 0, 0.5]]}}, "run_times": {"relaxation_and_ground_state": ["The learned potential PET-OMat, first guess at the structure, which DFT may not use (16 atoms): 8 s on 4 vCPUs (Intel Xeon).", "r²SCAN single point, 2 runs (16 atoms): 29 s (48 k-points, spin-polarised) and 31 s (240 k-points, light settings) on 4 vCPUs (Intel Xeon).", "r²SCAN single point, 41 runs (spin-polarised): from 8 s (16 atoms, 240 k-points, light settings) to 8.1 min (32 atoms, 432 k-points) on 16 vCPUs, summing to 29 min.", "r²SCAN relaxation, 4 runs (spin-polarised): from 37 s (16 atoms, 240 k-points, 7 steps) to 59 s (32 atoms, 120 k-points, 7 steps) on 16 vCPUs, summing to 3.2 min.", "r²SCAN single point, 2 runs (16 atoms, 240 k-points, spin-polarised, light settings): 29 to 48 s each on 16 vCPUs.", "r²SCAN single point with band energies (16 atoms, 1,024 k-points, bands at 202 k-points, spin-polarised): 75 s on 16 vCPUs (AMD EPYC).", "r²SCAN single point with density of states (16 atoms, 108 k-points, 864-point k-mesh for the density of states, spin-polarised): 15 s on 16 vCPUs (AMD EPYC).", "r²SCAN+SOC single point with density of states (16 atoms, 108 k-points, 864-point k-mesh for the density of states): 52 s on 16 vCPUs (AMD EPYC).", "Together these used 9.7 vCPU-hours."]}}